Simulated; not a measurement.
{"material": "amorphous Al₄₆La₃₆Hf₁₈ oxide", "nominal_atomic_percent": {"Al": 17.76, "Hf": 6.95, "La": 13.9, "O": 61.39}, "how_its_cells_were_made": "The learned potential PET-MAD-S 1.6 cooled 6 melts of about 101 atoms (starting temperature 3500 to 4000 K) at 78 to 89 K/ps, with its pressure corrected to DFT's, to 45% of their starting temperature, and then to 300 K in a few ps. VASP, in r²SCAN+rVV10 without spin, then relaxed each glass's atoms and volume at 0 K. Springs kept the hot anions from pairing. So fast a quench leaves more disorder than a real glass has, and the composition may really crystallise or unmix.", "cells": 6, "density": {"method": "The volume that VASP's r²SCAN+rVV10 gave after the learned potential's quench.", "known_error": "It was 4% from the measured density (root mean square) in 45 oxide glasses and dense films.", "g_per_cm3": 5.62}, "thermal_conductivity": {"method": "Calculated by the harmonic theory of Allen and Feldman, in r²SCAN+rVV10 without spin, by our plane-wave PAW DFT code. That relaxed each cell's atoms again at its volume, to 0.003 eV/Å, and found its force constants by perturbation theory, at 500 eV and Γ. They were interpolated to 4×4×4 wavevectors, with the long-ranged forces of the Born charges. A mode's diffusivity sums its couplings to the others by the heat flux, and we gave that sum's delta function a Gaussian's standard deviation of 1.1 meV, which is four spacings of the lower half of the modes. The modes have Bose–Einstein statistics, and the structure is frozen at every temperature. Anharmonicity, the long free paths of sound waves, any electrons' heat and a film's interfaces are left out.", "known_error": "It usually reads low, and it failed its check on films. For about 55 bulk oxide glasses at room temperature, it gave a median 0.8 of the measured value, and 0.65 to 1.1 for eight in ten. About a quarter of those were measured as diffusivities, which we multiplied by our own heat capacities. For 19 oxide and nitride films the median was 0.8 too, but that range was 0.5 to 1.6, and it predicted the changes between one laboratory's films no better than assuming none. In–Zn and In–Ga–Zn oxides read 0.45 to 0.75, and no oxide of Hf or Zr could be checked. Other temperatures are nearly unchecked, and the cold values can be much lower still, as Si₃N₄'s was at 100 K.", "numerical_tests": "In tests on three to fourteen oxide cells each, other k-points, a higher cutoff or HSE06 moved the value at 300 K by under 2%. Twice the atoms moved Al₂O₃'s by 2%, and SiO₂'s by −1 ± 8%. VASP's force constants, with our own sum, agreed within 3% in two cells.", "cautions": ["Some of these results are doubtful; see the notes after them."], "at_300_k_w_per_m_k": 0.777, "its_standard_error_over_the_cells": 0.02, "by_cell_at_300_k_w_per_m_k": {"1": 0.8, "2": 0.733, "3": 0.845, "4": 0.76, "5": 0.782, "6": 0.741}, "thermal_diffusivity_at_300_k_mm2_per_s": 0.347, "by_temperature_w_per_m_k": {"100 K": 0.375, "150 K": 0.527, "200 K": 0.639, "250 K": 0.719, "300 K": 0.777, "400 K": 0.849, "500 K": 0.89, "600 K": 0.915}, "notes_on_the_results": {"cautions": ["In cell 2, some interpolated modes away from Γ are imaginary, and are left out."]}}, "minimum_thermal_conductivity": {"method": "Cahill and Pohl's formula, for comparison, with the speeds of sound from Voigt's averages of VASP's r²SCAN+rVV10 elastic constants. For those a learned potential proposed how the ions follow a strain.", "known_error": "For about 75 oxides and nitrides, the value at 300 K was a median 1.0 times the measured one, and 0.7 to 1.6 for eight in ten. Such cells' Young's moduli average about a fifth under the measured ones, so the speeds are probably a tenth low.", "longitudinal_and_transverse_speeds_km_per_s": [5.12, 2.71], "at_300_k_w_per_m_k": 0.92, "at_high_temperature_w_per_m_k": 1.0}, "thermodynamics": {"method": "Our harmonic sums over the same r²SCAN+rVV10 modes of our DFT code, at constant volume.", "known_error": "They weren't checked against measurements. They leave out anharmonicity, expansion, the glass transition and the configurational entropy.", "heat_capacity_j_per_g_k": {"100 K": 0.165, "150 K": 0.247, "200 K": 0.311, "250 K": 0.361, "300 K": 0.398, "400 K": 0.446, "500 K": 0.475, "600 K": 0.492}, "vibrational_entropy_at_300_k_j_per_k_and_mole_of_atoms": 19.5, "zero_point_energy_mev_per_atom": 71.6}, "vibrations": {"method": "Our sums over the same harmonic r²SCAN+rVV10 modes and Allen–Feldman diffusivities of our DFT code, with the cells pooled. A participation ratio is 1 where all atoms share a mode's energy equally.", "known_error": "They weren't checked against measurements. In four cells of various glasses, VASP's wavenumbers agreed within about 5 cm⁻¹ (root mean square). So small a cell describes the lowest band poorly, and overstates a localised mode's participation ratio.", "columns": ["per cent of the modes", "their mean diffusivity in mm²/s", "per cent of the conductivity at 300 K", "their mean participation ratio at Γ", "per cent of the infrared intensity at Γ, by the Born charges of every cell"], "by_wavenumber_per_cm": {"0 to 50": [1.7, 0.831, 5.6, 0.14, 0.2], "50 to 100": [8.1, 0.465, 14.6, 0.19, 1.3], "100 to 150": [8.8, 0.385, 12.9, 0.25, 2.8], "150 to 200": [8.5, 0.337, 10.6, 0.37, 4.8], "200 to 250": [8.0, 0.309, 8.7, 0.42, 6.2], "250 to 300": [7.8, 0.333, 8.7, 0.41, 8.7], "300 to 350": [7.6, 0.355, 8.7, 0.4, 9.8], "350 to 400": [6.9, 0.359, 7.5, 0.39, 8.1], "400 to 450": [6.6, 0.344, 6.3, 0.38, 7.6], "450 to 500": [5.6, 0.318, 4.6, 0.33, 6.9], "500 to 550": [4.7, 0.281, 3.1, 0.3, 5.4], "550 to 600": [4.1, 0.26, 2.3, 0.26, 5.3], "600 to 650": [3.8, 0.232, 1.7, 0.25, 5.6], "650 to 700": [3.7, 0.2, 1.3, 0.21, 5.8], "700 to 750": [4.0, 0.179, 1.1, 0.19, 6.5], "750 to 800": [3.8, 0.185, 1.0, 0.18, 6.2], "800 to 850": [3.4, 0.197, 0.8, 0.15, 5.1], "850 to 900": [2.1, 0.181, 0.4, 0.09, 2.6], "900 to 950": [0.5, 0.059, 0.0, 0.04, 0.8], "950 to 1000": [0.2, 0.066, 0.0, 0.02, 0.2]}}, "dielectric_response": {"method": "Perturbation theory in r²SCAN+rVV10 by our DFT code, on a shifted 2×2×2 mesh, with the ions' part from the harmonic modes at Γ. One soft mode can dominate that part in a cell, so these are medians over every cell.", "known_error": "These weren't themselves checked against measurements. In 356 oxide cells both constants were a median 2% above those of a method in VASP, whose static constant erred by about 25% against measured oxides. That one was 1.6 to 1.8 times too high for five of nine films with much La or Zr, and only 0.4 to 0.6 of the four highest measured constants, those of Nb₂O₅, SrTa₂O₆, LaLuO₃ and a bismuth borate.", "electronic_dielectric_constant": 3.6, "static_dielectric_constant": 16.3, "mean_born_charges_e": {"Al": 2.72, "Hf": 4.68, "La": 4.05, "O": -2.23}}, "run_times": ["r²SCAN+rVV10 relaxation, perturbation theory with a field and Allen–Feldman sums in our DFT code, 6 runs (101 atoms): 571 to 764 s each on 16 vCPUs (AMD EPYC)."]}